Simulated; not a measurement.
{"formula": "BaAg3Au", "space_group": "I4mm", "property": "Mössbauer parameters", "of": {"nucleus": "197Au"}, "method": {"name": "r²SCAN", "program": "dft", "known_error": "Those of linear gold(I) were 11 to 38% too small, and those of square-planar gold(III) up to 1.9 mm/s off, most of all where the measured one is near zero."}, "notes": ["Spin–orbit coupling is left out, which can move the gradients at and beside Au. In our tests it moved some heavy elements' by next to nothing, and Bi's in Bi₂Se₃ by over half.", "The line was fitted to shifts from −1.47 to +2.45 mm/s, so one outside that range may be further off."], "structure": {"cell": {"a": 4.54, "c": 11.905}, "sites": [["Ba", "2a", 0, 0, 0], ["Ag", "2a", 0, 0, 0.3776], ["Ag", "4b", 0, 0.5, 0.2451], ["Au", "2a", 0, 0, 0.6057]], "relaxed_in": "r²SCAN", "starting_structure": "a calculated one from the Alexandria database"}, "values": {"sites": {"Au": {"isomer_shift_mm_per_s": null, "quadrupole_splitting_mm_per_s": -2.42, "Vzz_1e21_V_per_m2": -22.8, "asymmetry": 0, "Vzz_axis": "along c (towards a neighbouring Ag)"}}}, "ground_state": {"method": "r²SCAN", "program": "dft", "energy_above_hull_meV_per_atom": 56, "magnetic_order": "none"}, "notes_on_the_results": {"notes": ["The parameters are for atoms at rest. Velocities are for the γ ray of 77.3 keV. The splitting has the sign of eQVzz, for the ground level's tabulated quadrupole moment Q of +547 mb (Stone, IAEA, INDC(NDS)-0833, 2021).", "At Au the isomer shift comes out as +4.99 mm/s.", "By Löwdin's projections in the DFT code, Au's d orbitals hold 9.76 electrons, and dxy + dx²−y² − (dxz + dyz)/2 − dz² is 0.00, with z along the axis of Vzz. These counts move charge from anions to cations, so they compare only between sites with like neighbours, and to about 0.03 electron. A positive imbalance makes Vzz more positive, but uneven p orbitals, which aren't counted, often outweigh it.", "The isomer shift is against a source in Pt, from the density at the nucleus by a straight line that is fitted to the measured shifts of 12 sites. It misses those by nearly a fifth of their range, so the shift isn't given as a value."]}, "run_times": {"this_property": ["r²SCAN single point with electric field gradients (5 atoms, 3,888 k-points): 1.9 min on 4 vCPUs (Intel Xeon).", "r²SCAN single point with electric field gradients on a coarser k-mesh as a check (5 atoms, 1,600 k-points): 17 s on 4 vCPUs (Intel Xeon).", "r²SCAN single point (5 atoms, 864 k-points): 29 s on 4 vCPUs (AMD EPYC).", "Together these used 10 vCPU-minutes."]}}